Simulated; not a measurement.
{"formula": "Au3InBi", "space_group": "P2_1/m", "property": "Mössbauer parameters", "of": {"nucleus": "197Au"}, "method": {"name": "r²SCAN", "program": "dft", "known_error": "Those of linear gold(I) were 11 to 38% too small, and those of square-planar gold(III) up to 1.9 mm/s off, most of all where the measured one is near zero."}, "notes": ["Spin–orbit coupling is left out, which can move the gradients at and beside Au, In and Bi. In our tests it moved some heavy elements' by next to nothing, and Bi's in Bi₂Se₃ by over half.", "Where the asymmetry is near 1, the signs and Vzz's axis say little."], "values": {"sites": {"Au1": {"isomer_shift_mm_per_s": null, "quadrupole_splitting_mm_per_s": 0.53, "Vzz_1e21_V_per_m2": 4.38, "asymmetry": 0.96, "Vzz_axis": "along b"}, "Au2": {"isomer_shift_mm_per_s": null, "quadrupole_splitting_mm_per_s": -1.13, "Vzz_1e21_V_per_m2": -10.6, "asymmetry": 0.16, "Vzz_axis": "along b (towards a neighbouring Au)"}}}, "structure": {"cell": {"a": 5.603, "b": 7.075, "c": 5.761, "beta": 104.3}, "sites": [["Au", "2e", 0.0104, 0.25, 0.2511], ["Au", "4f", 0.3224, 0.5503, 0.1443], ["In", "2e", 0.5789, 0.25, 0.4034], ["Bi", "2e", 0.1642, 0.25, 0.773]], "relaxed_in": "r²SCAN", "starting_structure": "a calculated one from the Alexandria database"}, "ground_state": {"method": "r²SCAN", "program": "dft", "energy_above_hull_meV_per_atom": 68, "magnetic_order": "none"}, "notes_on_the_results": {"notes": ["The parameters are for atoms at rest. Velocities are for the γ ray of 77.3 keV. The splitting has the sign of eQVzz, for the ground level's tabulated quadrupole moment Q of +547 mb (Stone, IAEA, INDC(NDS)-0833, 2021). A site's number counts its element's sites in the structure's order.", "At Au1 the isomer shift comes out as +2.08 mm/s.", "At Au2 the isomer shift comes out as +2.08 mm/s.", "By Löwdin's projections in the DFT code, Au1's d orbitals hold 9.72 electrons, and dxy + dx²−y² − (dxz + dyz)/2 − dz² is −0.08, with z along the axis of Vzz; Au2's d orbitals hold 9.70 electrons, and dxy + dx²−y² − (dxz + dyz)/2 − dz² is +0.02, with z along the axis of Vzz. These counts move charge from anions to cations, so they compare only between sites with like neighbours, and to about 0.03 electron. A positive imbalance makes Vzz more positive, but uneven p orbitals, which aren't counted, often outweigh it.", "The isomer shift is against a source in Pt, from the density at the nucleus by a straight line that is fitted to the measured shifts of 12 sites. It misses those by nearly a fifth of their range, so the shift isn't given as a value."]}, "run_times": {"this_property": ["r²SCAN single point with electric field gradients (10 atoms, 1,848 k-points): 76 s on 16 vCPUs (Intel Xeon).", "r²SCAN single point with electric field gradients on a coarser k-mesh as a check (10 atoms, 882 k-points): 22 s on 16 vCPUs (Intel Xeon).", "r²SCAN single point (10 atoms, 392 k-points): 12 s on 16 vCPUs (AMD EPYC).", "Together these used 29 vCPU-minutes."]}}